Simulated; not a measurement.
{"formula": "Y3Ag2Al4", "space_group": "C2/m", "property": "relaxed structure and formation energy", "method": {"name": "r²SCAN", "program": "dft", "known_error": "On alloys and other crystals with few anions or none in our tests, it missed measured formation enthalpies by 0.05 eV per atom and volumes by 1.5% on average. Its competing phases and elements may have used any of our builds. Put on one zero, their energies agreed within 0.13 meV per atom in nine of ten, but about one magnetic run in fifty ended in another state."}, "notes": ["A learned potential took the relaxation's first steps, and DFT finished it. No distortion of lower symmetry was looked for, except any that an order of spins or orbitals brings, so the crystal may be unstable against one.", "The hull is built from a list of measured and predicted phases of these elements, in the same method. Most of those were relaxed by a learned potential and then loosely by DFT, which in a few left the potential's cell as it was.", "In our tests the cohesive energies of 22 transition metals missed by 0.4 eV per atom on average, and a compound carries its elements' errors in proportion.", "The states at the Fermi level are averaged over about 0.1 eV.", "A label such as Y1 counts that element's sites, in the structure's order.", "The formation energy is relative to hcp Y (ferromagnetic in r²SCAN, unlike the real metal; the moments lower that metal by about 40 meV per Y atom), fcc Ag and fcc Al.", "Our list of phases has no other structure of this formula, so none was compared."], "values": {"formation_energy_eV_per_atom": -0.486, "energy_above_hull_meV_per_atom": 20, "cohesive_energy_eV_per_atom": 4.09, "band_gap_eV": 0.0, "states_at_fermi_level_per_eV_per_atom": 0.49, "unenhanced_sommerfeld_coefficient_mJ_per_K2_per_mol_of_atoms": 1.16, "density_g_per_cm3": 5.06, "volume_Å3_per_atom": 21.51, "magnetic_order": "none", "dimensions_of_bonding": 3, "is_polar": false, "nearest_neighbours_Å": {"Al–Al": 2.64, "Ag–Al": 2.65, "Y–Al": 3.05}, "neighbours": {"Y1": "8 Al (2 at 3.05, 2 at 3.13 and 4 at 3.29 Å), 4 Ag at 3.12 Å and 2 Y at 3.55 Å", "Y2": "8 Al at 3.11 to 3.38 Å, 4 Ag (1 at 3.12, 2 at 3.21 and 1 at 3.24 Å) and 2 Y at 3.55 and 3.59 Å", "Ag": "3 Al at 2.65 Å and 6 Y (3 at 3.12, 2 at 3.21 and 1 at 3.24 Å)", "Al1": "2 Al at 2.64 and 3.12 Å, 2 Ag at 2.65 Å and 6 Y at 3.05 to 3.28 Å", "Al2": "1 Ag at 2.65 Å, 3 Al (2 at 2.69 and 1 at 3.12 Å) and 6 Y (3 at 3.13, 2 at 3.29 and 1 at 3.38 Å)"}, "lowest_mixture_of_other_formulas": [{"formula": "YAgAl", "space_group": "Imm2", "share_of_atoms": 0.667, "formation_energy_eV_per_atom": -0.469, "structure_is_by_analogy": true}, {"formula": "YAl2", "space_group": "Fd-3m", "share_of_atoms": 0.333, "formation_energy_eV_per_atom": -0.581, "structure_is_from": "the Materials Project"}], "energy_above_that_mixture_meV_per_atom": 20}, "structure": {"cell": {"a": 10.717, "b": 4.582, "c": 8.639, "beta": 114.11}, "sites": [["Y", "2a", 0, 0, 0], ["Y", "4i", 0.3272, 0, 0.3431], ["Ag", "4i", 0.4003, 0, 0.7316], ["Al", "4i", 0.0299, 0, 0.3663], ["Al", "4i", 0.2628, 0, 0.9266]], "relaxed_in": "r²SCAN", "before_relaxation": {"source": "a calculated one from the Alexandria database", "space_group": "C2/m", "cell": {"a": 10.742, "b": 4.612, "c": 8.681, "beta": 114.61}, "sites": [["Y", "2a", 0, 0, 0], ["Y", "4i", 0.3277, 0, 0.342], ["Ag", "4i", 0.3996, 0, 0.731], ["Al", "4i", 0.0306, 0, 0.3671], ["Al", "4i", 0.2624, 0, 0.9268]]}}, "notes_on_the_results": {"notes": ["The relaxed crystal is itself among the listed phases, one from Alexandria.", "No lower state came from starting with parallel or opposed spins."]}, "run_times": {"relaxation_and_ground_state": ["The learned potential PET-MAD, first guess at the structure, which DFT may not use (9 atoms): 11 s on 4 vCPUs (AMD EPYC).", "r²SCAN single point, 4 runs (9 atoms): from 9 s (192 k-points, light settings) to 16 s (64 k-points, spin-polarised) on 4 vCPUs (AMD EPYC), summing to 45 s.", "r²SCAN single point, 9 runs: from 7 s (9 atoms, 192 k-points, spin-polarised, light settings) to 18 s (18 atoms, 96 k-points, spin-polarised, light settings) on 16 vCPUs (AMD EPYC), summing to 98 s.", "r²SCAN relaxation (9 atoms, 192 k-points, 6 steps): 11 s on 16 vCPUs (AMD EPYC).", "r²SCAN single point with band energies (9 atoms, 240 k-points, bands at 314 k-points): 13 s on 16 vCPUs (AMD EPYC).", "Together these used 36 vCPU-minutes."]}}